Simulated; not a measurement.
{"formula": "C20H14Br2", "space_group": "P2_1/c", "property": "spin–orbit splittings at the band edges", "method": {"name": "r²SCAN with spin–orbit coupling", "program": "dft", "known_error": "In our tests on 11 semiconductors with no atom heavier than tellurium, r²SCAN's split-off energies were typically 5% under the measured ones (in Carrier and Wei, arXiv:cond-mat/0403409), while its gaps are usually too narrow, and its spin splittings have had only one test against measurement (Sakano et al., arXiv:1205.3005)."}, "notes": ["The bands, and so the gap, were made self-consistent with spin–orbit coupling, with no atom moved.", "The crystal has an inversion, which with time reversal keeps every level twofold, so no band's spins are split.", "Coordinates of k are in the reciprocal axes of the conventional cell.", "The remaining notes are on the crystal's structure and ground state.", "In a crystal of molecules, the gap in r²SCAN+rVV10 was typically 35 to 45% narrower than by G₀W₀ in our tests."], "structure": {"cell": {"a": 4.714, "b": 20.944, "c": 8.691, "beta": 121.98}, "sites": [["C", "4e", 0.014, 0.0786, 0.3944], ["C", "4e", 0.0715, 0.0266, 0.32], ["C", "4e", 0.1856, 0.5847, 0.6524], ["C", "4e", 0.2158, 0.1517, 0.6548], ["C", "4e", 0.2359, 0.6375, 0.5749], ["C", "4e", 0.2671, 0.0982, 0.5736], ["C", "4e", 0.3061, 0.6152, 0.2089], ["C", "4e", 0.3732, 0.5091, 0.9117], ["C", "4e", 0.4271, 0.5636, 0.8286], ["C", "4e", 0.4616, 0.1706, 0.8258], ["H", "4e", -0.017, 0.178, 0.5824], ["H", "4e", 0.0497, 0.0596, 0.9261], ["H", "4e", 0.0444, 0.6531, 0.4403], ["H", "4e", 0.1247, 0.5126, 0.3154], ["H", "4e", 0.263, 0.6649, 0.2291], ["H", "4e", 0.4395, 0.616, 0.1375], ["H", "4e", 0.4696, 0.5938, 0.342], ["Br", "4e", 0.3864, 0.2431, 0.9313]], "relaxed_in": "r²SCAN+rVV10", "starting_structure": "a measured one from the Crystallography Open Database"}, "values": {"r²SCAN_gap_without_the_coupling_eV": 2.56, "r²SCAN_gap_with_the_coupling_eV": 2.56, "valence_top_at": "near k = (0.5, 0, −0.42)", "conduction_bottom_at": "zone-boundary point k = (0.5, 0.5, −0.5)", "valence_spin_splitting_meV": 0, "valence_spin_splitting_coefficient_α_eV_Å": 0, "conduction_spin_splitting_meV": 0, "conduction_spin_splitting_coefficient_α_eV_Å": 0}, "ground_state": {"method": "r²SCAN+rVV10", "program": "dft", "energy_above_hull_meV_per_atom": 124, "magnetic_order": "none"}, "notes_on_the_results": {"notes": ["Without the coupling, neither edge is a threefold level that lies clear of the other bands, so no split-off energy is given."]}, "run_times": {"this_property": ["r²SCAN single point, 2 runs (72 atoms): 9 s (18 k-points) and 29 s (56 k-points) on 16 vCPUs (Intel Xeon).", "r²SCAN single point with band energies, 3 runs (72 atoms, 18 k-points): from 19 s (bands at 41 k-points) to 47 s (bands at 52 k-points) on 16 vCPUs (Intel Xeon), summing to 1.7 min.", "r²SCAN+SOC single point with band energies (72 atoms, 18 k-points, with a search for the band edges over many further k-points): 36 s on 16 vCPUs (Intel Xeon).", "Together these used 47 vCPU-minutes."]}}